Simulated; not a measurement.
{"formula": "Fe2Sb", "space_group": "P4/nmm", "property": "electric field gradients and quadrupole couplings", "method": {"name": "r²SCAN", "program": "dft", "known_error": "In our tests on 74 crystals, none a known magnet or with a U, 83 quadrupole couplings lay typically 10% from the measured ones, but small ones can be far off, and in four salts with nearly degenerate d orbitals Fe's Mössbauer splittings were mostly 1.6 to 3 times too large."}, "notes": ["The gradients are for atoms at rest. Vzz is the tensor's principal value of largest size. A coupling is the size of eQVzz/h, for the isotope's tabulated quadrupole moment Q (Stone, IAEA, INDC(NDS)-0833, 2021). A site's number counts its element's sites in the structure's order.", "Spin–orbit coupling is left out, which can move the gradients at and beside Sb. In our tests it moved some heavy elements' by next to nothing, and Bi's in Bi₂Se₃ by over half.", "The gradients are those of the magnetic state, whose order, uneven filling of the orbitals or slight distortion can give a site a gradient or an asymmetry that the structure's symmetry forbids. Where it makes a site's atoms differ, the largest is given. An NQR line leaves out the hyperfine field of that order, which would split it.", "The remaining notes are on the crystal's structure and ground state.", "r²SCAN puts the magnetic metals Cr, Fe and Co too low in energy beside many of their compounds, so one that has been made can seem unstable, most of all where that element is among its competing phases.", "r²SCAN can give a metal moments that are too large, or that the real one lacks, and can choose the wrong order."], "caution": "Some of these results are doubtful; see the notes after them.", "values": {"sites": {"Fe1": {"Vzz_1e21_V_per_m2": 2.18, "asymmetry": 0.0}, "Fe2": {"Vzz_1e21_V_per_m2": 1.54, "asymmetry": 0.0}, "Sb": {"Vzz_1e21_V_per_m2": -6.94, "asymmetry": 0.0, "Vzz_axis": "along c (towards a neighbouring Fe)", "isotope": "121Sb", "quadrupole_coupling_size_MHz": 91.1, "highest_NQR_line_MHz": 27.3}}}, "structure": {"origin_choice": 2, "cell": {"a": 4.025, "c": 6.038}, "sites": [["Fe", "2a", 0.75, 0.25, 0], ["Fe", "2c", 0.25, 0.25, 0.2398], ["Sb", "2c", 0.25, 0.25, 0.7025]], "relaxed_in": "r²SCAN", "starting_structure": "a guess, made by putting other elements into a known structure and scaling its cell"}, "ground_state": {"method": "r²SCAN", "program": "dft", "energy_above_hull_meV_per_atom": 42, "magnetic_order": "antiferromagnetic"}, "notes_on_the_results": {"notes": ["By Löwdin's projections, Sb's p orbital along the axis of Vzz holds 1.33 electrons, and the two across it 1.25 each on average. These counts move charge from anions to cations, so they compare only between sites with like neighbours, and to about 0.03 electron. In our tests an imbalance of under 0.2 electron followed the gradient poorly.", "At Fe1 and Fe2, a coarser mesh of k-points may change the gradient by up to a quarter, or by 0.04 × 10²¹ V/m² where it is small."]}, "run_times": {"this_property": ["r²SCAN single point with electric field gradients, 2 runs (12 atoms, spin-polarised): 29 s (432 k-points) and 51 s (968 k-points) on 16 vCPUs (AMD EPYC).", "r²SCAN single point (12 atoms, 432 k-points, spin-polarised): 40 s on 16 vCPUs (AMD EPYC).", "Together these used 32 vCPU-minutes."]}}